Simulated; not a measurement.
{"formula": "SrLaBi2S6", "space_group": "P2_1/c", "property": "relaxed structure and formation energy", "method": {"name": "r²SCAN+rVV10", "program": "dft"}, "notes": ["A learned potential took the relaxation's first steps, and DFT finished it. No distortion of lower symmetry was looked for, except any that an order of spins or orbitals brings, so the crystal may be unstable against one.", "The values with spin–orbit coupling rest on a further run, with no atom moved. All the others leave it out. In our tests on four compounds of Pb, formation energies lay 0.12 eV per atom below measured enthalpies on average without the coupling, and 0.03 below with it.", "The hull is built from a list of measured and predicted phases of these elements, in the same method. Most of those were relaxed by a learned potential and then loosely by DFT, which in a few left the potential's cell as it was.", "Without spin–orbit coupling, which lowers free atoms of Tl, Pb, Bi and Po, the cohesive energy is too high.", "A label such as Bi1 counts that element's sites, in the structure's order.", "Our list of phases has no other structure of this formula, so none was compared.", "Without spin–orbit coupling, the gap in r²SCAN+rVV10 of a compound of Pb, Bi or Po can be far wider than the real one, as it is in PbTe and Bi₂Te₃.", "With spin–orbit coupling a gap in r²SCAN+rVV10 is usually too narrow, so it needn't be nearer the real one than the gap without."], "caution": "Some of these results are doubtful; see the notes after them.", "structure": {"cell": {"a": 4.177, "b": 14.772, "c": 16.105, "beta": 92.93}, "sites": [["Sr", "4e", 0.2079, 0.2216, 0.328], ["La", "4e", 0.1857, 0.1254, 0.5914], ["Bi", "4e", 0.2531, 0.6284, 0.4704], ["Bi", "4e", 0.2805, 0.5158, 0.7009], ["S", "4e", 0.1561, 0.5428, 0.2008], ["S", "4e", 0.1864, 0.085, 0.9102], ["S", "4e", 0.2342, 0.1749, 0.1331], ["S", "4e", 0.2866, 0.7093, 0.0288], ["S", "4e", 0.2997, 0.6717, 0.7779], ["S", "4e", 0.3431, 0.0118, 0.4473]], "relaxed_in": "r²SCAN+rVV10", "before_relaxation": {"source": "a guess, made by putting other elements into another crystal's structure, and relaxing or resizing it with learned potentials", "space_group": "P2_1/c", "cell": {"a": 4.217, "b": 14.805, "c": 16.21, "beta": 93.08}, "sites": [["Sr", "4e", 0.2158, 0.221, 0.326], ["La", "4e", 0.1905, 0.1255, 0.59], ["Bi", "4e", 0.2424, 0.6277, 0.4737], ["Bi", "4e", 0.2711, 0.516, 0.7026], ["S", "4e", 0.1581, 0.5441, 0.2], ["S", "4e", 0.1946, 0.0847, 0.9071], ["S", "4e", 0.2423, 0.1733, 0.1298], ["S", "4e", 0.2787, 0.7101, 0.031], ["S", "4e", 0.2949, 0.6721, 0.78], ["S", "4e", 0.3422, 0.0117, 0.4481]]}}, "values": {"formation_energy_eV_per_atom": -1.389, "energy_above_hull_meV_per_atom": 0, "cohesive_energy_eV_per_atom": 4.36, "band_gap_eV": 0.93, "gap_is_direct": false, "least_direct_gap_eV": 1.55, "density_g_per_cm3": 5.6, "volume_Å3_per_atom": 24.81, "magnetic_order": "none", "formation_energy_with_spin_orbit_eV_per_atom": -1.329, "band_gap_with_spin_orbit_eV": 0.65, "least_direct_gap_with_spin_orbit_eV": 1.23, "dimensions_of_bonding": 3, "is_polar": false, "nearest_neighbours_Å": {"S–S": 2.12, "Bi–S": 2.58, "La–S": 2.92, "Sr–S": 3.05}, "neighbours": {"Sr": "9 S (7 at 3.05 to 3.22 and 2 at 3.67 to 3.79 Å)", "La": "9 S at 2.92 to 3.25 Å", "Bi1": "6 S at 2.58 to 3.31 Å [BiS₆ octahedron, uneven bonds, angles 81 to 98°]", "Bi2": "6 S at 2.62 to 3.10 Å [BiS₆ octahedron, uneven bonds, angles 80 to 98°]", "S1": "2 Bi at 2.62 and 2.90 Å, 1 La at 3.05 Å and 2 Sr at 3.07 and 3.79 Å", "S2": "5 Bi at 2.77 to 3.31 Å and 1 Sr at 3.15 Å", "S3": "3 Bi (1 at 2.65, 1 at 2.86 and 1 at 3.02 Å), 1 La at 3.03 Å and 1 Sr at 3.22 Å", "S4 and S5": "1 Bi at 2.58 to 2.62 Å, 2 La at 2.96 to 3.25 Å and 2 Sr at 3.05 to 3.18 Å", "S6": "1 S at 2.12 Å, 3 La (1 at 2.92, 1 at 2.96 and 1 at 3.04 Å) and 1 Sr at 3.67 Å"}, "lowest_mixture_of_other_formulas": [{"formula": "Sr4Bi6S13", "space_group": "P2_1/m", "share_of_atoms": 0.575, "formation_energy_eV_per_atom": -1.178, "structure_is_by_analogy": true}, {"formula": "LaS2", "space_group": "Pnma", "share_of_atoms": 0.3, "formation_energy_eV_per_atom": -2.184, "structure_is_from": "the Materials Project"}, {"formula": "Bi2S3", "space_group": "Pnma", "share_of_atoms": 0.125, "formation_energy_eV_per_atom": -0.454, "structure_is_from": "the Materials Project"}], "energy_above_that_mixture_meV_per_atom": 0}, "notes_on_the_results": {"notes": ["Its formula gives only the ratio of its atoms. Judged by their distances, some form S2 groups.", "Through its 9 S, Sr shares faces with 2 Sr, 2 La and 1 Bi, edges with 2 La and 4 Bi, and corners with 4 La and 5 Bi. Through its 9 S, La shares faces with 2 Sr and 2 La, edges with 2 Sr, 2 La and 4 Bi, and corners with 4 Sr and 1 Bi. Through its 6 S, Bi1 shares edges with 2 Sr, 2 La and 7 Bi, and corners with 3 Sr and 2 Bi (Bi–S–Bi 170 to 171°). Through its 6 S, Bi2 shares a face with 1 Sr, edges with 2 Sr, 2 La and 5 Bi, and corners with 2 Sr, 1 La and 2 Bi (Bi–S–Bi 170 to 171°).", "The formation energy is relative to fcc Sr (ferromagnetic in r²SCAN+rVV10, unlike the real metal; the moments lower that metal by about 8 meV per Sr atom), double hcp La, rhombohedral Bi and orthorhombic S₈.", "The relaxed crystal is itself among the listed phases, one built by analogy with a form of BaLaBi₂S₆.", "No moments survive from a start with parallel spins.", "The band gap is indirect, from a point near k = (0.5, 0.39, 0) to the zone-boundary point k = (0, 0, 0.5). The least direct gap lies at a point near k = (0, 0, 0.44). Here k is in the reciprocal axes of the conventional cell.", "Its band edges weren't searched for again with spin–orbit coupling, so its gap with that may be too wide."], "on_the_method": {"known_error": "On compounds with a large volume per atom in our tests, it missed measured formation enthalpies by 0.06 eV per atom and volumes by 1.7% on average. Its competing phases and elements may have used any of our builds. Put on one zero, their energies agreed within 0.13 meV per atom in nine of ten, but about one magnetic run in fifty ended in another state."}}, "run_times": {"relaxation_and_ground_state": ["The learned potential PET-MAD, first guess at the structure, which DFT may not use (40 atoms): 14 s on 4 vCPUs (AMD EPYC).", "r²SCAN+rVV10 single point, 3 runs (40 atoms): from 12 s (12 k-points) to 24 s (10 k-points, spin-polarised) on 16 vCPUs (AMD EPYC), summing to 54 s.", "r²SCAN+rVV10 relaxation (40 atoms, 10 k-points, 7 steps): 31 s on 16 vCPUs (Intel Xeon).", "r²SCAN+rVV10 single point with band energies, 3 runs (40 atoms, 28 k-points): from 34 s (bands at 27 k-points) to 63 s (bands at 81 k-points) on 16 vCPUs (AMD EPYC), summing to 2.3 min.", "r²SCAN+rVV10+SOC single point with band energies (40 atoms, 12 k-points, bands at 14 k-points): 64 s on 16 vCPUs (AMD EPYC).", "Together these used 78 vCPU-minutes."]}}